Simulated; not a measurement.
{"formula": "HfV2Ni4As4", "space_group": "Pm", "property": "band gap", "method": {"name": "HSE06, without phonons or spin–orbit coupling", "program": "dft", "known_error": "In our tests HSE06 closed several narrow gaps, of up to 0.3 eV, and an optical one of 0.75 eV. A zero can also be false where the real crystal has a lower symmetry."}, "notes": ["The run keeps the crystal's symmetry, so it could miss a gap that needs orbitals or charges to order.", "The remaining notes are on the crystal's structure and ground state.", "r²SCAN can give a metal moments that are too large, or that the real one lacks, and can choose the wrong order."], "structure": {"cell": {"a": 6.105, "b": 3.742, "c": 7.026, "beta": 90.55}, "sites": [["Hf", "1a", 0, 0, 0], ["V", "1b", 0.064, 0.5, 0.3694], ["V", "1b", 0.5455, 0.5, 0.497], ["Ni", "1a", 0.3707, 0, 0.2488], ["Ni", "1a", 0.8879, 0, 0.6259], ["Ni", "1b", 0.156, 0.5, 0.7414], ["Ni", "1b", 0.6834, 0.5, 0.1232], ["As", "1a", 0.2762, 0, 0.576], ["As", "1a", 0.759, 0, 0.3174], ["As", "1b", 0.3087, 0.5, 0.0594], ["As", "1b", 0.7546, 0.5, 0.7964]], "relaxed_in": "r²SCAN", "starting_structure": "a calculated one from the Open Quantum Materials Database"}, "values": {"band_gap_eV": 0.0}, "ground_state": {"method": "r²SCAN", "program": "dft", "energy_above_hull_meV_per_atom": 0, "band_gap_eV": 0.0, "band_gap_with_spin_orbit_eV": 0.0, "magnetic_order": "antiferromagnetic"}, "run_times": {"this_property": ["HSE06 single point with band energies (22 atoms, 48 k-points, bands at 10 k-points, spin-polarised): 3.3 min on 32 vCPUs (AMD EPYC).", "HSE06 single point (22 atoms, 48 k-points, spin-polarised): 4.0 min on 16 vCPUs (AMD EPYC).", "Together these used 2.8 vCPU-hours."]}}